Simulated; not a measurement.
{"series": "Permittivity and gap: a (hkl) superlattice of rutile TiO₂ and ZrO₂, with 7 and 1 planes of cations in turn, stress-free", "what_changes": "the layers' plane", "about": "These values are gathered from the members' own records, and the series may have further members that aren't given here. A pair of members is compared in the methods that have both. The methods disagree on it if two put it in opposite orders, each by more than any stated margin, and it's otherwise too close to tell if one is within that margin. Signs are counted likewise. A percentage is null where the mean size is within the margin. Agreement between methods doesn't show that they're right.", "quantities": [{"quantity": "1000 over the static permittivity normal to the layers", "methods_and_checks": ["DFT in VASP at 0 K, in small ordered cells, from structures that the learned potential PET-MAD proposed. Each functional has its own relaxations. A ferroelectric cell's permittivity is that of one frozen domain. So a dopant or strain that makes it more polar can lower it here, and yet raise it at room temperature, by bringing the Curie point nearer. No such permittivity has a check against measurements. Of the checks against measurements that bear on such cells, r²SCAN+rVV10 passed 1 and missed 2, as the members' records say. None was of a superlattice. Undoped rutile TiO₂ is much too soft here. Its permittivity in r²SCAN+rVV10 is about 270 along a and 440 along c, against a measured 90 and 167 at room temperature, and 115 and 251 at 4 K (Samara and Peercy). So it probably turns polar too readily with strain or dopants. In PBEsol even the stress-free crystal distorts, by its vibration at (½, ½, ¼), which the real one doesn't."], "members": [{"member": "(001)", "note": "Its own record lists a doubt.", "r²SCAN+rVV10": 3.7, "PBEsol": 2.9, "LDA": 4.3}, {"member": "(100)", "note": "By formal charges, its ions' shifts give a polarisation in µC/cm² of 3.6 in r²SCAN+rVV10, 16.9 in PBEsol and 0 in the LDA. Its own record lists a doubt.", "r²SCAN+rVV10": 6.1, "PBEsol": 7.8, "LDA": 7.0}], "agreement": {"margin": 0.3, "all methods": {"on_each_member's_sign": {"agree": 2, "disagree": 0}, "on_each_pair's_order": {"agree": 1, "disagree": 0}}, "PBEsol against r²SCAN+rVV10": {"on_each_member's_sign": {"agree": 2, "disagree": 0}, "on_each_pair's_order": {"agree": 1, "disagree": 0}, "mean_difference": 0.45, "mean_absolute_difference_as_percent_of_the_mean_size": 25.5, "mean_absolute_difference_in_changes_between_members_as_percent_of_their_mean_size": 104.2}, "LDA against r²SCAN+rVV10": {"on_each_member's_sign": {"agree": 2, "disagree": 0}, "on_each_pair's_order": {"agree": 1, "disagree": 0}, "mean_difference": 0.75, "mean_absolute_difference_as_percent_of_the_mean_size": 15.3, "mean_absolute_difference_in_changes_between_members_as_percent_of_their_mean_size": 12.5}}}, {"quantity": "1000 over the mean static permittivity", "methods_and_checks": ["DFT in VASP at 0 K, in small ordered cells, from structures that the learned potential PET-MAD proposed. Each functional has its own relaxations. A ferroelectric cell's permittivity is that of one frozen domain. So a dopant or strain that makes it more polar can lower it here, and yet raise it at room temperature, by bringing the Curie point nearer. No such permittivity has a check against measurements. Of the checks against measurements that bear on such cells, r²SCAN+rVV10 passed 1 and missed 2, as the members' records say. None was of a superlattice. Undoped rutile TiO₂ is much too soft here. Its permittivity in r²SCAN+rVV10 is about 270 along a and 440 along c, against a measured 90 and 167 at room temperature, and 115 and 251 at 4 K (Samara and Peercy). So it probably turns polar too readily with strain or dopants. In PBEsol even the stress-free crystal distorts, by its vibration at (½, ½, ¼), which the real one doesn't."], "members": [{"member": "(001)", "note": "Its own record lists a doubt.", "r²SCAN+rVV10": 5.2, "PBEsol": 4.4, "LDA": 5.7}, {"member": "(100)", "note": "By formal charges, its ions' shifts give a polarisation in µC/cm² of 3.6 in r²SCAN+rVV10, 16.9 in PBEsol and 0 in the LDA. Its own record lists a doubt.", "r²SCAN+rVV10": 0.8, "PBEsol": 6.3, "LDA": 2.1}], "agreement": {"margin": 0.3, "all methods": {"on_each_member's_sign": {"agree": 2, "disagree": 0}, "on_each_pair's_order": {"agree": 0, "disagree": 1}}, "PBEsol against r²SCAN+rVV10": {"on_each_member's_sign": {"agree": 2, "disagree": 0}, "on_each_pair's_order": {"agree": 0, "disagree": 1}, "mean_difference": 2.35, "mean_absolute_difference_as_percent_of_the_mean_size": 105.0, "mean_absolute_difference_in_changes_between_members_as_percent_of_their_mean_size": 143.2}, "LDA against r²SCAN+rVV10": {"on_each_member's_sign": {"agree": 2, "disagree": 0}, "on_each_pair's_order": {"agree": 1, "disagree": 0}, "mean_difference": 0.9, "mean_absolute_difference_as_percent_of_the_mean_size": 30.0, "mean_absolute_difference_in_changes_between_members_as_percent_of_their_mean_size": 18.2}}}, {"quantity": "the permittivity between fields of ±1 MV/cm normal to the layers", "methods_and_checks": ["DFT in VASP at 0 K, in small ordered cells, from structures that the learned potential PET-MAD proposed. Each functional has its own relaxations. Of the checks against measurements that bear on such cells, r²SCAN+rVV10 passed none and missed 1, as the members' records say. None was of a superlattice."], "members": [{"member": "(001)", "note": "Its own record lists a doubt.", "r²SCAN+rVV10": 219.0, "PBEsol": 253.0, "LDA": 210.0}, {"member": "(100)", "note": "Its own record lists a doubt.", "r²SCAN+rVV10": 157.0, "PBEsol": 133.0, "LDA": 134.0}], "agreement": {"margin": 6.3, "all methods": {"on_each_member's_sign": {"agree": 2, "disagree": 0}, "on_each_pair's_order": {"agree": 1, "disagree": 0}}, "PBEsol against r²SCAN+rVV10": {"on_each_member's_sign": {"agree": 2, "disagree": 0}, "on_each_pair's_order": {"agree": 1, "disagree": 0}, "mean_difference": 5.0, "mean_absolute_difference_as_percent_of_the_mean_size": 15.4, "mean_absolute_difference_in_changes_between_members_as_percent_of_their_mean_size": 93.5}, "LDA against r²SCAN+rVV10": {"on_each_member's_sign": {"agree": 2, "disagree": 0}, "on_each_pair's_order": {"agree": 1, "disagree": 0}, "mean_difference": -16.0, "mean_absolute_difference_as_percent_of_the_mean_size": 8.5, "mean_absolute_difference_in_changes_between_members_as_percent_of_their_mean_size": 22.6}}}, {"quantity": "the gap, in eV", "methods_and_checks": ["DFT in VASP at 0 K, in small ordered cells, from structures that the learned potential PET-MAD proposed. Each functional has its own relaxations, but for the hybrids and any G₀W₀, which are on the r²SCAN+rVV10 structures. Of the checks against measurements that bear on such cells, HSE06 passed 1 and missed none, as the members' records say. None was of a superlattice."], "members": [{"member": "(001)", "note": "Its own record lists a doubt.", "r²SCAN+rVV10": 2.35, "PBEsol": 2.01, "LDA": 1.95, "HSE06": 3.54, "dielectric-dependent hybrid": 3.24}, {"member": "(100)", "note": "Its own record lists a doubt.", "r²SCAN+rVV10": 2.29, "PBEsol": 2.0, "LDA": 1.9, "HSE06": 3.48, "dielectric-dependent hybrid": 3.11}], "agreement": {"margin": 0.02, "all methods": {"on_each_member's_sign": {"agree": 2, "disagree": 0}, "on_each_pair's_order": {"agree": 0, "disagree": 0, "too_close_to_tell": 1}}, "PBEsol against r²SCAN+rVV10": {"on_each_member's_sign": {"agree": 2, "disagree": 0}, "on_each_pair's_order": {"agree": 0, "disagree": 0, "too_close_to_tell": 1}, "mean_difference": -0.315, "mean_absolute_difference_as_percent_of_the_mean_size": 13.6, "mean_absolute_difference_in_changes_between_members_as_percent_of_their_mean_size": 83.3}, "LDA against r²SCAN+rVV10": {"on_each_member's_sign": {"agree": 2, "disagree": 0}, "on_each_pair's_order": {"agree": 1, "disagree": 0}, "mean_difference": -0.395, "mean_absolute_difference_as_percent_of_the_mean_size": 17.0, "mean_absolute_difference_in_changes_between_members_as_percent_of_their_mean_size": 16.7}, "HSE06 against r²SCAN+rVV10": {"on_each_member's_sign": {"agree": 2, "disagree": 0}, "on_each_pair's_order": {"agree": 1, "disagree": 0}, "mean_difference": 1.19, "mean_absolute_difference_as_percent_of_the_mean_size": 51.3, "mean_absolute_difference_in_changes_between_members_as_percent_of_their_mean_size": 0.0}, "dielectric-dependent hybrid against r²SCAN+rVV10": {"on_each_member's_sign": {"agree": 2, "disagree": 0}, "on_each_pair's_order": {"agree": 1, "disagree": 0}, "mean_difference": 0.855, "mean_absolute_difference_as_percent_of_the_mean_size": 36.9, "mean_absolute_difference_in_changes_between_members_as_percent_of_their_mean_size": 116.7}}}]}